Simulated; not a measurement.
{"formula": "Ba2YInTe5", "space_group": "Cmc2_1", "property": "the gap in a hybrid whose share of exact exchange follows the crystal's screening", "method": {"name": "a dielectric-dependent hybrid, starting from the crystal as relaxed in r²SCAN+rVV10", "program": "dft", "run_in": "DD-r²SCANH with spin–orbit coupling", "in_general": "DD-r²SCANH is r²SCAN with a share 1/ε∞ of exact exchange at every range. Elements beyond Ni bring spin–orbit coupling, except beside some lanthanides. Zero-point motion, narrowing wide gaps by up to 1 eV, is omitted. Allowing for both, over 39 solids (Riemelmoser et al., 2026, Nat. Commun. 17, 8323) its mean error was 0.1 eV for gaps under 4.5 eV and 0.4 above. HSE06 rivals it only below 2 eV. The DFT code gives the permittivity and the levels, and our own scripts find the band edges among them.", "caveats": ["This hybrid has no fitted number, but its authors chose r²SCAN as its base by agreement with measured band gaps, and this crystal may have been among those compared."]}, "structure": {"cell": {"a": 4.545, "b": 20.228, "c": 14.189}, "sites": [["Ba", "4a", 0, 0.1191, 0], ["Ba", "4a", 0, 0.1304, 0.3663], ["Y", "4a", 0, 0.2088, 0.6642], ["In", "4a", 0, 0.444, 0.249], ["Te", "4a", 0, 0.049, 0.6316], ["Te", "4a", 0, 0.2922, 0.0207], ["Te", "4a", 0, 0.3097, 0.3174], ["Te", "4a", 0, 0.3563, 0.681], ["Te", "4a", 0, 0.4956, 0.921]], "relaxed_in": "r²SCAN+rVV10", "starting_structure": "a measured one from the Crystallography Open Database"}, "values": {"band_gap_by_DD-r²SCANH_in_eV": 1.43, "excess_of_the_least_direct_gap_over_the_band_gap_by_DD-r²SCANH_in_eV": 0, "electronic_permittivity_by_r²SCAN": 7.56}, "notes_on_the_results": {"notes": ["The DFT code calculated the crystal as relaxed in r²SCAN+rVV10, with no atom moved, in the dielectric-dependent hybrid DD-r²SCANH, which here is r²SCAN with 13.2% exact exchange at every range.", "That share is the inverse of the electronic permittivity, which by perturbation theory in r²SCAN is 7.56, the mean of the principal values 7.04, 7.69 and 7.95.", "Band gap in DD-r²SCANH, with spin–orbit coupling: 1.43 eV, direct, at Γ. Without the coupling the band gap is 1.68 eV. The change that the coupling makes was found on a coarser k-mesh."]}, "run_times": {"this_calculation": ["r²SCAN DFPT permittivity and Born charges with their ground state (18 atoms, 40 k-points, 360-point k-mesh for the density and further k-points of its own for the field's response): 3.8 min on 16 vCPUs (AMD EPYC).", "r²SCAN-based global hybrid single point with band energies, 2 runs (18 atoms, bands at 2 k-points): 1.7 min (10 k-points) and 2.5 min (24 k-points) on 32 vCPUs.", "r²SCAN+SOC single point with band energies (18 atoms, 10 k-points, with a search for the band edges over many further k-points): 36 s on 16 vCPUs (AMD EPYC).", "r²SCAN-based global hybrid+SOC single point (18 atoms, 10 k-points): 7.5 min on 32 vCPUs (AMD EPYC).", "Together these used 7.4 vCPU-hours."]}}